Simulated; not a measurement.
{"title": "HF breaking the Si–N back bond of (*NH)₂(*O)Si(OH), with H₂O as the proton's relay, on amorphous Si₂N₂O with 1.7 NH₂, 3.4 OH and 3.4 NH per nm², at site 1", "sort": "cleavage of a back bond", "process": "chemical etching, by neutral molecules or atoms in a vacuum, with no ions, light or solvent", "equation": "(*NH)₂(*O)Si(OH) + HF(g) + H₂O(g) → (*NH)(*O)SiF(OH) + *NH₂ + H₂O(g)", "notation": "A star marks an atom that is bound to the rest of the solid, a dot a dangling bond, and (g) one molecule or atom in the gas.", "surface": "amorphous Si₂N₂O with 1.7 NH₂, 3.4 OH and 3.4 NH per nm². The values are those of this slab's site 1 alone, and a glass's other sites can differ widely, even with the same formula.", "molecules": ["HF, hydrogen fluoride", "H₂O, water"], "series": [{"series": "A molecule breaks one of a surface atom's bonds (the proton's relay: H₂O; the surface: amorphous Si₂N₂O with 1.7 NH₂, 3.4 OH and 3.4 NH per nm²; the site: 1; the bond: to *NH (a back bond); the atom's end groups: (OH); the atom's bonds to the solid: 3)", "what_changes": "the etchant", "here": "HF"}, {"series": "A molecule breaks one of a surface atom's bonds (the etchant: HF; the surface: amorphous Si₂N₂O with 1.7 NH₂, 3.4 OH and 3.4 NH per nm²; the site: 1; the bond: to *NH (a back bond); the atom's end groups: (OH); the atom's bonds to the solid: 3)", "what_changes": "the proton's relay", "here": "H₂O"}, {"series": "A molecule breaks one of a surface atom's bonds (the etchant: HF; the proton's relay: H₂O; the surface: amorphous Si₂N₂O with 1.7 NH₂, 3.4 OH and 3.4 NH per nm²; the site: 1; the atom's end groups: (OH); the atom's bonds to the solid: 3; the kind of bond: one to the solid)", "what_changes": "the bond", "here": "to *NH (a back bond)"}, {"series": "A molecule breaks one of a surface atom's bonds (the etchant: HF; the proton's relay: H₂O; the surface: amorphous Si₂N₂O with 1.7 NH₂, 3.4 OH and 3.4 NH per nm²; the site: 1; the bond: to *NH (a back bond); the atom's bonds to the solid: 3)", "what_changes": "the atom's end groups", "here": "(OH)"}, {"series": "A molecule breaks one of a surface atom's bonds (the etchant: HF; the proton's relay: H₂O; the atom's end groups: (OH); the atom's bonds to the solid: 3; the kind of bond: one to the solid)", "what_changes": "the surface and its site, and where an atom has unlike bonds the one that breaks", "here": "amorphous Si₂N₂O with 1.7 NH₂, 3.4 OH and 3.4 NH per nm²; site 1; (*NH)₂(*O)Si(OH); bond to *NH (a back bond)"}], "method": {"slab": "The slab was cut from a glass that learned NEP potentials quenched from the melt, and that r²SCAN+rVV10 relaxed to zero stress. Its lower part is held, and the cut bonds there are capped with H. The learned PET-MAD-S 1.6 annealed both the glass and the slab's top, and r²SCAN+rVV10 then chose among several forms. For this record DFT relaxed all but the 43 held atoms of the slab's 115 (Si₃₅N₃₈H₂₄O₁₈), in a periodic cell of 10.92 by 10.79 Å at 90° (1.18 nm²) that is 27.5 Å high. The cell's sides and the held atoms' places were set beforehand, with our DFT code, another plane-wave PAW code.", "dft": "Plane-wave PAW DFT in VASP 6.6.1, with a cutoff of 500 eV, the Γ point alone, Gaussian smearing of 0.01 eV and a dipole correction. Each gas is one molecule in a box, at the same cutoff. The PAW datasets are VASP's F_GW_new, H_GW, N_GW_new, O_GW_new and Si, whose projectors are applied in real space on slabs. Structures were converged on r²SCAN+rVV10's own forces, to 0.03 eV/Å unless a doubt says otherwise, by our optimiser, in which a learned potential only chooses the next point. Each energy is then a single point from a fresh start, with its total moment held at a whole number. Where a closed shell on a slab had orbitals that polarise easily, or a narrow gap, a start with opposed moments was tried too, and a triplet if that won, if the gap was narrow or, in r²SCAN+rVV10, if one atom had filled and empty levels close together. A molecule with a small gap was tried at other total moments. Other methods began from r²SCAN+rVV10's moments, and on a slab kept an open shell's total. The lowest state is given, and that search can miss a lower one. The values in HSE06-D3(BJ), rev-vdW-DF2 and RPBE are such single points on r²SCAN+rVV10's structures, and not those methods' own minima or saddles. RPBE has no dispersion term, so can put a state that dispersion binds, as it does a large adsorbed molecule, far too high. The values on a finer k-mesh are single points on the same structures. Short launches in RPBE start each run, seed its spins, and print the charges of r²SCAN+rVV10's orbitals, which they then hold still. Their energies and forces, of which VASP can warn, aren't used. HSE06's exact exchange is on VASP's coarser grid (PRECFOCK = Fast), which by an estimate puts about 1% of such cases off by 0.02 to 0.05 eV, or over 10% of a small value.", "search": "Paths were searched with the potential PET-MAD (PET-MAD-S 1.6, learned from r²SCAN without spin), with D3(BJ) added. From 2 choices of reacting atoms it relaxed 169 poses with the bonds half made, tried to climb from 19 of them to saddles, and drove the bonds from 16 other starts, and found 13 paths, repeats included. 6 of the lowest paths were then tried in DFT. The record gives one that runs downhill from the gas if there is one, and otherwise the lowest, preferring those without side reactions. Each saddle has a negative curvature in DFT, and was followed down on both sides. A lower path, or another reaction altogether, may exist. Any barrier between the gas and the path's start wasn't searched for in DFT. Beside those counts, a second search from 34 new starts, with another learned potential, offered DFT two further paths. The path that is given came from it. The lowest product was also sought by a second search, from new starts. Adsorbed forms were then sought again, by 350 relaxations on PET-MAD, this time also keeping those in which a proton passes to a base. Some began on the nearby NH₂ groups, which was only tried for hydrogen halides. DFT relaxed 1 of the new forms, which gave the adsorbed complex.", "zero_point_terms": "They are harmonic, from the vibrations of 14 atoms at and around the reacting bonds, with all the others held. DFT's are from central differences of 0.03 Å, which soften the turning of an X–H, so that a free H₂'s or HF's reads up to about 200i cm⁻¹. "}, "known_errors": ["Where 17 saddles from the same search were set against experiments, mostly for small molecules on silicon and metals, r²SCAN+rVV10's energy from the gas was off by 0.38 eV on average (70% of their mean size), and too low in 16. Against seven measured activation energies of eliminations from silanes, halodisilanes and germanes in the gas, r²SCAN+rVV10 with zero-point terms was off by 0.18 eV on average (8%), and missed our mark on the changes between like reactions (0.28 eV off, or about 100% of their mean size). On those molecules ωB97M-V (7%) and CCSD(T) (5%) met our marks. The highest step of one atom's removal didn't predict the measured activation energies of eight whole etches of Si and SiO₂, and missed our mark. Three of those, all by halogens or their atoms, had a stage for which no path to a stable product was found, and the other five were off by 0.8 eV on average (about 80%). These checks, and any counts of repeated searches, are from calculations in our DFT code, another code. The quickest 26 of 28 steps that were searched afresh in both codes had the same sort of outcome, though in one a search found only a part of the path. Their r²SCAN+rVV10 barriers and other energies differed by a mean 0.018 eV (under 2%), and by at most 0.05 eV but for two reaction energies (0.13 and 0.28 eV), whose searches probably found different products. The other 2 weren't compared.", "In a random 44 steps with a whole barrier, a harder search from another seed moved that by a mean 0.04 eV (3%), and lowered no highest saddle by over 0.05 eV, but in two it found only a barrier 0.3 or 0.5 eV (5 or 48%) higher. Of eight with a partial or stray path, it lowered one by 1.05 eV (75% of those barriers' mean). Of 11 with no barrier, it gave a saddle in one. ", "Energies are electronic ones, extrapolated to no smearing, with no zero-point, thermal or entropy terms and no spin–orbit coupling. They hold for this slab and coverage, and the slab's size wasn't varied for this case.", "A lower adsorbed form may still lie nearby. "], "doubts": ["This is one patch of 1.2 nm² of one glass, whose sites differ from each other and from other patches'. Its top has tetrahedra that share an edge, which may be unusually reactive.", "Some of these results are doubtful; see the notes after them."], "reacting_bonds": {"mechanism_searched": "The reacting Si atom gains F, and the N atom from which it parts gains H. The proton goes by way of H₂O, which takes it and gives up one of its own.", "site_and_mechanism": "by a relay", "bonds_to_form": ["Si82–F116", "O118–H117", "N81–H119"], "bonds_to_break": ["F116–H117", "O118–H119", "Si82–N81"]}, "outcome": "Two saddles were found on the path.", "values": [{"quantity": "barrier", "definition": "The energy of saddle 1 less that of the adsorbed complex. It's the path's largest rise from a minimum to a later saddle. The path itself starts 0.45 eV above the latter, and no barrier between those two was calculated.", "eV": {"r²SCAN+rVV10": 1.27, "HSE06-D3(BJ)": 1.37, "rev-vdW-DF2": 1.26, "RPBE": 1.62, "r²SCAN+rVV10 on a finer k-mesh": 1.27}, "agreement": "The slab's 3 methods with dispersion span 0.11 eV, or 9% of r²SCAN+rVV10's value.", "zero_point_term_to_add_eV": {"r²SCAN+rVV10": 0.03}}, {"quantity": "saddle's energy from the gas", "definition": "The energy of saddle 1 less that of the reactants apart. It's negative where the saddle lies below the gas's level.", "eV": {"r²SCAN+rVV10": -0.41, "HSE06-D3(BJ)": -0.17, "rev-vdW-DF2": -0.32, "RPBE": 0.78, "r²SCAN+rVV10 on a finer k-mesh": -0.41}, "agreement": "The slab's 3 methods with dispersion agree on the sign, and span 0.24 eV, or 59% of r²SCAN+rVV10's value. RPBE, without dispersion, has the opposite sign to r²SCAN+rVV10.", "zero_point_term_to_add_eV": {"r²SCAN+rVV10": 0.15}}, {"quantity": "reverse barrier", "definition": "The energy of saddle 1 less that of the path's end. It's the largest such rise on the way back from the path's end.", "eV": {"r²SCAN+rVV10": 1.52, "HSE06-D3(BJ)": 1.53, "rev-vdW-DF2": 1.35, "RPBE": 1.62, "r²SCAN+rVV10 on a finer k-mesh": 1.52}, "agreement": "The slab's 3 methods with dispersion span 0.18 eV, or 12% of r²SCAN+rVV10's value.", "zero_point_term_to_add_eV": {"r²SCAN+rVV10": -0.05}}, {"quantity": "adsorption energy", "definition": "The energy of the adsorbed complex less that of the reactants apart. It's negative where the gas binds, before it reacts. Only places near the reacting sites were searched.", "eV": {"r²SCAN+rVV10": -1.68, "HSE06-D3(BJ)": -1.54, "rev-vdW-DF2": -1.58, "RPBE": -0.85, "r²SCAN+rVV10 on a finer k-mesh": -1.68}, "agreement": "The slab's 3 methods with dispersion agree on the sign, and span 0.14 eV, or 8% of r²SCAN+rVV10's value. RPBE, without dispersion, has the same sign as r²SCAN+rVV10.", "zero_point_term_to_add_eV": {"r²SCAN+rVV10": 0.12}}, {"quantity": "reaction energy", "definition": "The energy of the products apart less that of the reactants apart. It's negative where the step releases energy. The surface after was relaxed from this path's end, and may not be in its lowest form.", "eV": {"r²SCAN+rVV10": -1.21, "HSE06-D3(BJ)": -1.0, "rev-vdW-DF2": -1.0, "RPBE": -0.54, "r²SCAN+rVV10 on a finer k-mesh": -1.21}, "agreement": "The slab's 3 methods with dispersion agree on the sign, and span 0.21 eV, or 17% of r²SCAN+rVV10's value. RPBE, without dispersion, has the same sign as r²SCAN+rVV10.", "zero_point_term_to_add_eV": {"r²SCAN+rVV10": 0.1}}, {"quantity": "reaction energy to the lowest product found", "definition": "The same equation's energy, to the lowest product of a separate search over sites and conformers, which a learned potential proposed and DFT relaxed. No path to that product was calculated. This case's series take this value. Its route or site: by a relay. In it N81 is bonded to H101, H119 and Si63; Si82 is bonded to F116, O111, O69 and N85; F116 is bonded to Si82; H119 is bonded to N81.", "eV": {"r²SCAN+rVV10": -1.3, "HSE06-D3(BJ)": -1.1, "rev-vdW-DF2": -1.09, "RPBE": -0.6, "r²SCAN+rVV10 on a finer k-mesh": -1.3}, "agreement": "The slab's 3 methods with dispersion agree on the sign, and span 0.21 eV, or 16% of r²SCAN+rVV10's value. RPBE, without dispersion, has the same sign as r²SCAN+rVV10."}, {"quantity": "reaction energy before anything leaves", "definition": "The energy of the path's end less that of the reactants apart.", "eV": {"r²SCAN+rVV10": -1.93, "HSE06-D3(BJ)": -1.7, "rev-vdW-DF2": -1.67, "RPBE": -0.84, "r²SCAN+rVV10 on a finer k-mesh": -1.93}, "agreement": "The slab's 3 methods with dispersion agree on the sign, and span 0.26 eV, or 13% of r²SCAN+rVV10's value. RPBE, without dispersion, has the same sign as r²SCAN+rVV10.", "zero_point_term_to_add_eV": {"r²SCAN+rVV10": 0.2}}, {"quantity": "desorption energy of what leaves", "definition": "The energy of the products apart less that of the path's end. It includes the surface's relaxation afterwards, and no barrier to it was searched for.", "eV": {"r²SCAN+rVV10": 0.72, "HSE06-D3(BJ)": 0.7, "rev-vdW-DF2": 0.68, "RPBE": 0.3, "r²SCAN+rVV10 on a finer k-mesh": 0.72}, "agreement": "The slab's 3 methods with dispersion agree on the sign, and span 0.04 eV, or 6% of r²SCAN+rVV10's value. RPBE, without dispersion, has the same sign as r²SCAN+rVV10.", "zero_point_term_to_add_eV": {"r²SCAN+rVV10": -0.1}}], "rate_constants": {"about": "log₁₀ of rates in s⁻¹ over one saddle at one site, by harmonic transition-state theory. Each takes its method's energies, and r²SCAN+rVV10's quantum vibrations of the atoms that the zero-point terms cover, with those under 50 cm⁻¹ raised to that. The spread is that of the methods with dispersion. It isn't the whole error, since tunnelling, other paths, anharmonic motion and the other atoms' entropy are left out. None is given where a barrier is too low for the theory, or from a molecule that the method binds by under 3kT. They haven't been checked against measurements, and aren't rates of growth or etching.", "tables": [{"of": "From the adsorbed complex over saddle 1. The molecule can desorb instead, so this doesn't rank gases by how readily they react.", "rates": [{"celsius": 25, "log10_per_second": {"r²SCAN+rVV10": -10.3, "HSE06-D3(BJ)": -12.1, "rev-vdW-DF2": -10.3, "RPBE": -16.3}, "spread_in_decades": 1.8}, {"celsius": 250, "log10_per_second": {"r²SCAN+rVV10": -1.4, "HSE06-D3(BJ)": -2.4, "rev-vdW-DF2": -1.3, "RPBE": -4.8}, "spread_in_decades": 1.1}, {"celsius": 600, "log10_per_second": {"r²SCAN+rVV10": 3.3, "HSE06-D3(BJ)": 2.7, "rev-vdW-DF2": 3.3, "RPBE": 1.3}, "spread_in_decades": 0.6}]}, {"of": "Backwards from the path's end over saddle 1. The molecule can desorb instead, so this doesn't rank gases by how readily they react.", "rates": [{"celsius": 25, "log10_per_second": {"r²SCAN+rVV10": -13.0, "HSE06-D3(BJ)": -13.2, "rev-vdW-DF2": -10.3, "RPBE": -14.7}, "spread_in_decades": 2.9}, {"celsius": 250, "log10_per_second": {"r²SCAN+rVV10": -2.9, "HSE06-D3(BJ)": -2.9, "rev-vdW-DF2": -1.3, "RPBE": -3.8}, "spread_in_decades": 1.6}, {"celsius": 600, "log10_per_second": {"r²SCAN+rVV10": 2.4, "HSE06-D3(BJ)": 2.4, "rev-vdW-DF2": 3.4, "RPBE": null}, "spread_in_decades": 1.0}]}]}, "states": {"about": "All of these are r²SCAN+rVV10's, unless a key names another method. An atom's number is its place in the cell, and a bonded neighbour is any atom within about 1.3 times the sum of the covalent radii, which at a saddle can be a mere contact. Energies count from the surface before the step, with any arriving gas far away. An imaginary wavenumber is from DFT's curvature along a direction that the optimiser's model gave, so its size is roughly a lower limit. Stiff vibrations are the harmonic ones above 1300 cm⁻¹, of the atoms around the reacting bonds alone. A slab's gap and edges are those of the whole thin slab at its k-points, surface states and underside included, so they aren't the material's own. Where a molecule has no bound empty level, its LUMO is a state of its box. The dipole is the whole cell's, and is positive where its positive end is on top. Bader's charges are from VASP's smooth valence density, in basins that critic2 found, and in tests lay up to 0.23 e from those of our DFT code (about 6% of Si's, and 10% of H's). ", "in_order": [{"state": "the surface before the step", "is": "a minimum", "lengths_Å": {"Si82–N81": 1.73}, "stiff_vibrations_per_cm": [3525, 3576, 3582], "bonded_neighbours_Å": {"N81": "H101 1.01, Si63 1.72, Si82 1.73", "Si82": "O111 1.62, O69 1.66, N85 1.70, N81 1.73"}, "bader_charges_e": {"N81": -2.03, "Si82": 3.17}, "gap_eV": {"r²SCAN+rVV10": 4.44, "HSE06-D3(BJ)": 5.19}, "band_edges_from_the_vacuum_eV": {"r²SCAN+rVV10": {"highest_filled": -5.58, "lowest_empty": -1.15}, "HSE06-D3(BJ)": {"highest_filled": -6.25, "lowest_empty": -1.06}}, "dipole_e_Å": -0.11, "angles_deg": {"Si82–N81–Si63": 121}}, {"state": "the first arriving gas", "is": "a molecule of HF", "lengths_Å": {"F116–H117": 0.92}, "stiff_vibrations_per_cm": [4055], "bonded_neighbours_Å": {"F116": "H117 0.92", "H117": "F116 0.92"}, "bader_charges_e": {"F116": -0.77, "H117": 0.77}, "homo_lumo_gap_eV": {"r²SCAN+rVV10": 9.72, "HSE06-D3(BJ)": 10.73}}, {"state": "the second arriving gas", "is": "a molecule of H₂O", "lengths_Å": {"O118–H119": 0.96}, "stiff_vibrations_per_cm": [1629, 3778, 3882], "bonded_neighbours_Å": {"O118": "H119 0.96, H120 0.96", "H119": "O118 0.96"}, "bader_charges_e": {"O118": -1.25, "H119": 0.62}, "homo_lumo_gap_eV": {"r²SCAN+rVV10": 7.19, "HSE06-D3(BJ)": 7.95}}, {"state": "the adsorbed complex", "is": "a minimum off the path, the lowest that was found with the gas whole, which may lie at another site", "energy_eV": -1.68, "lengths_Å": {"O118–H117": 4.0, "F116–H117": 1.09, "O118–H119": 0.96, "H117–N113": 1.35, "F116–H110": 1.61}, "stiff_vibrations_per_cm": [1323, 1486, 1657, 3320, 3511, 3590, 3629, 3811], "bonded_neighbours_Å": {"H110": "O109 0.98", "N113": "H114 1.02, H115 1.02, H117 1.35, Si84 1.76", "F116": "H117 1.09", "H117": "F116 1.09, N113 1.35", "O118": "H119 0.96, H120 0.99", "H119": "O118 0.96"}, "bader_charges_e": {"H110": 0.72, "N113": -1.62, "F116": -0.8, "H117": 0.67, "O118": -1.31, "H119": 0.64, "sum over the atoms from the gas": -0.16}, "gap_eV": {"r²SCAN+rVV10": 4.49, "HSE06-D3(BJ)": 5.28}, "dipole_e_Å": -0.21, "other_bonds_since_the_reactants": "N113–H117 formed"}, {"state": "the path's start", "is": "a minimum", "energy_eV": -1.23, "lengths_Å": {"Si82–F116": 3.69, "O118–H117": 1.58, "N81–H119": 2.02, "F116–H117": 0.97, "O118–H119": 0.98, "Si82–N81": 1.74}}, {"state": "saddle 1", "is": "a saddle", "energy_eV": -0.41, "lengths_Å": {"Si82–F116": 1.97, "O118–H117": 1.1, "N81–H119": 1.45, "F116–H117": 1.27, "O118–H119": 1.13, "Si82–N81": 1.82}, "angles_deg": {"H117–F116–Si82": 108, "N81–Si82–F116": 86, "F116–H117–O118": 156, "H119–O118–H117": 86, "O118–H119–N81": 163, "Si82–N81–H119": 101}, "imaginary_wavenumber_per_cm": 644, "bonded_neighbours_Å": {"N81": "H101 1.02, Si63 1.76, Si82 1.82", "Si82": "O111 1.63, O69 1.76, N85 1.73, N81 1.82, F116 1.97", "F116": "H117 1.27, Si82 1.97", "H117": "O118 1.10, F116 1.27", "O118": "H120 1.00, H117 1.10, H119 1.13", "H119": "O118 1.13"}, "bader_charges_e": {"N81": -1.91, "Si82": 3.17, "F116": -0.81, "H117": 0.69, "O118": -1.33, "H119": 0.59}, "gap_eV": {"r²SCAN+rVV10": 4.47, "HSE06-D3(BJ)": 5.26}, "dipole_e_Å": -0.33}, {"state": "intermediate 1", "is": "a minimum", "energy_eV": -1.05, "lengths_Å": {"Si82–F116": 1.73, "O118–H117": 0.97, "N81–H119": 1.03, "F116–H117": 1.88, "O118–H119": 2.57, "Si82–N81": 1.91}}, {"state": "saddle 2", "is": "a saddle", "energy_eV": -0.9, "lengths_Å": {"Si82–F116": 1.68, "O118–H117": 0.97, "N81–H119": 1.03, "F116–H117": 2.01, "O118–H119": 2.14, "Si82–N81": 2.08}, "angles_deg": {"H117–F116–Si82": 115, "N81–Si82–F116": 77, "F116–H117–O118": 143, "H119–O118–H117": 74, "O118–H119–N81": 164, "Si82–N81–H119": 98}, "stiff_vibrations_per_cm": [1561, 1656, 3293, 3475, 3486, 3522, 3605, 3719], "bonded_neighbours_Å": {"N81": "H101 1.02, H119 1.03, Si63 1.78, Si82 2.08", "Si82": "O111 1.66, O69 1.73, F116 1.68, N85 1.71, N81 2.08", "F116": "Si82 1.68", "H117": "O118 0.97", "O118": "H117 0.97, H120 0.98", "H119": "N81 1.03"}, "bader_charges_e": {"N81": -1.74, "Si82": 3.19, "F116": -0.86, "H117": 0.66, "O118": -1.34, "H119": 0.49}, "gap_eV": {"r²SCAN+rVV10": 4.46, "HSE06-D3(BJ)": 5.26}, "dipole_e_Å": -0.39}, {"state": "the path's end", "is": "a minimum", "energy_eV": -1.93, "lengths_Å": {"Si82–F116": 1.59, "O118–H117": 0.96, "N81–H119": 1.01, "F116–H117": 5.9, "O118–H119": 3.26, "Si82–N81": 3.23}, "stiff_vibrations_per_cm": [1550, 1649, 3218, 3520, 3562, 3609, 3699, 3823], "bonded_neighbours_Å": {"N81": "H101 1.00, H119 1.01, Si63 1.69", "Si82": "F116 1.59, O111 1.62, O69 1.63, N85 1.70", "F116": "Si82 1.59", "H117": "O118 0.96", "O118": "H117 0.96, H120 0.99", "H119": "N81 1.01"}, "bader_charges_e": {"N81": -1.68, "Si82": 3.22, "F116": -0.86, "H117": 0.64, "O118": -1.32, "H119": 0.45}, "gap_eV": {"r²SCAN+rVV10": 4.37, "HSE06-D3(BJ)": 5.04}, "dipole_e_Å": 0.06}, {"state": "the surface after the step", "is": "a minimum", "lengths_Å": {"Si82–F116": 1.59, "N81–H119": 1.01, "Si82–N81": 3.29}, "stiff_vibrations_per_cm": [1546, 3510, 3546, 3569, 3724], "bonded_neighbours_Å": {"N81": "H101 1.00, H119 1.01, Si63 1.69", "Si82": "F116 1.59, O111 1.61, O69 1.63, N85 1.70", "F116": "Si82 1.59", "H119": "N81 1.01"}, "bader_charges_e": {"N81": -1.71, "Si82": 3.22, "F116": -0.86, "H119": 0.47}, "gap_eV": {"r²SCAN+rVV10": 4.45, "HSE06-D3(BJ)": 5.22}, "band_edges_from_the_vacuum_eV": {"r²SCAN+rVV10": {"highest_filled": -5.62, "lowest_empty": -1.17}, "HSE06-D3(BJ)": {"highest_filled": -6.29, "lowest_empty": -1.07}}, "dipole_e_Å": -0.13}, {"state": "the leaving gas", "is": "a molecule of H₂O", "lengths_Å": {"O118–H117": 0.96}, "stiff_vibrations_per_cm": [1634, 3781, 3885], "bonded_neighbours_Å": {"H117": "O118 0.96", "O118": "H120 0.96, H117 0.96"}, "bader_charges_e": {"H117": 0.62, "O118": -1.24}, "homo_lumo_gap_eV": {"r²SCAN+rVV10": 7.2, "HSE06-D3(BJ)": 7.96}}]}, "structures": {"about": "Positions in Å of the reacting groups and the atoms that hold them, with the vacuum along +z. The minima and saddles are r²SCAN+rVV10's. The slab is periodic in its plane, so two bonded atoms may be printed a cell apart.", "the path's start": "Si63 -0.19 5.07 13.72; O69 3.15 4.81 14.07; N81 0.59 4.59 15.19; Si82 2.27 5.01 15.45; N85 2.35 6.68 15.76; H101 0.35 3.67 15.53; O111 2.84 4.13 16.68; F116 1.72 6.85 18.60; H117 0.84 6.63 18.26; O118 -0.42 6.42 17.33; H119 -0.13 5.75 16.68; H120 -0.29 7.27 16.84", "saddle 1": "Si63 -0.17 5.05 13.70; O69 2.98 4.73 14.21; N81 0.47 4.63 15.28; Si82 2.19 4.95 15.78; N85 2.43 6.66 15.75; H101 0.15 3.74 15.64; O111 3.00 3.83 16.64; F116 1.47 5.28 17.58; H117 0.40 5.96 17.45; O118 -0.49 6.34 16.92; H119 -0.22 5.61 16.09; H120 -0.25 7.25 16.58", "saddle 2": "Si63 -0.17 5.08 13.64; O69 2.96 4.70 14.22; N81 0.53 4.60 15.21; Si82 2.47 5.02 15.84; N85 2.37 6.72 15.81; H101 0.32 3.63 15.44; O111 3.90 4.55 16.55; F116 1.66 4.69 17.28; H117 0.27 6.04 17.80; O118 -0.50 6.52 17.47; H119 0.02 5.15 15.92; H120 -0.17 7.31 17.01", "the path's end": "Si63 -0.27 5.02 13.73; O69 3.51 4.88 14.23; N81 0.29 4.50 15.24; Si82 3.37 5.29 15.80; N85 2.34 6.64 15.87; H101 0.07 3.62 15.66; O111 4.72 5.75 16.57; F116 2.77 4.10 16.66; H117 -1.44 7.98 18.10; O118 -1.45 7.50 17.27; H119 0.46 5.22 15.92; H120 -0.66 7.82 16.76"}, "notes_on_the_results": {"doubts": ["The path's start lies 0.45 eV above the adsorbed complex. No path up to it was converged, so a higher saddle may lie there."]}, "run_times": ["search for the lowest product with the learned potential PET-MAD and D3(BJ), 2 runs (117 to 120 atoms): 616 to 840 s each on 16 vCPUs (AMD EPYC).", "search for the step's paths with the learned potential PET-MAD and D3(BJ) (120 atoms): 3,950 s on 16 vCPUs (Intel Xeon).", "starts for a second search with the learned potential PET-MAD and D3(BJ) (120 atoms): 367 s on 8 vCPUs (AMD EPYC).", "searches for saddles and their ends with a learned potential, and not DFT (120 atoms): 138 s on one shared H100.", "single points on a second search's paths with the learned potential PET-MAD and D3(BJ) (120 atoms): 259 s on 4 vCPUs (AMD EPYC).", "r²SCAN+rVV10 relaxation in VASP, with the learned potential PET-MAD choosing the steps, 15 runs (115 to 120 atoms): 247 to 1,717 s each on 32 vCPUs (AMD EPYC, Intel Xeon).", "r²SCAN+rVV10 single point in VASP, after a rough start in RPBE, 27 runs (115 to 120 atoms): 183 to 447 s each on 32 vCPUs (AMD EPYC, Intel Xeon).", "r²SCAN+rVV10 relaxation of a molecule in VASP, with the learned potential PET-MAD choosing the steps, 3 runs (2 to 3 atoms): 79 to 114 s each on 8 vCPUs (AMD EPYC).", "r²SCAN+rVV10 single point of a molecule in VASP, after a rough start in RPBE, 6 runs (2 to 3 atoms): 38 to 103 s each on 8 vCPUs (AMD EPYC, Intel Xeon).", "r²SCAN+rVV10 search for saddles and their ends in VASP, with the learned potential PET-MAD choosing the steps (120 atoms): 7,671 s on 32 vCPUs (AMD EPYC).", "first guesses at the step's saddles with the learned potential PET-MAD and D3(BJ) (117 atoms): 325 s on 16 vCPUs (AMD EPYC).", "relaxations with a learned potential, and not DFT (117 atoms): 40 s on one shared H100.", "checks of the proposed structures with the learned potential PET-MAD and D3(BJ) (117 atoms): 42 s on 8 vCPUs (Intel Xeon).", "rev-vdW-DF2 single point in VASP, after a rough start in RPBE, 8 runs (115 to 120 atoms): 139 to 254 s each on 16 vCPUs (AMD EPYC, Intel Xeon).", "RPBE single point in VASP, after a rough start in RPBE, 8 runs (115 to 120 atoms): 132 to 209 s each on 16 vCPUs (AMD EPYC, Intel Xeon).", "HSE06-D3(BJ) single point in VASP, after a rough start in RPBE, 8 runs (115 to 120 atoms): 231 to 409 s each on 32 vCPUs (AMD EPYC, Intel Xeon).", "rev-vdW-DF2 single point of a molecule in VASP, after a rough start in RPBE, 3 runs (2 to 3 atoms): 27 to 38 s each on 8 vCPUs (AMD EPYC, Intel Xeon).", "RPBE single point of a molecule in VASP, after a rough start in RPBE, 3 runs (2 to 3 atoms): 19 to 21 s each on 8 vCPUs (AMD EPYC, Intel Xeon).", "HSE06-D3(BJ) single point of a molecule in VASP, after a rough start in RPBE, 3 runs (2 to 3 atoms): 25 to 32 s each on 8 vCPUs (AMD EPYC, Intel Xeon).", "r²SCAN+rVV10 force constants by finite differences in VASP, 7 runs (115 to 120 atoms): 2,634 to 7,509 s each on 32 vCPUs (AMD EPYC, Intel Xeon).", "r²SCAN+rVV10 force constants by finite differences in VASP, 3 runs (2 to 3 atoms): 263 to 425 s each on 8 vCPUs (AMD EPYC, Intel Xeon).", "search for adsorbed complexes with the learned potential PET-MAD and D3(BJ), 3 runs (120 atoms): 836 to 1,156 s each on 16 vCPUs (AMD EPYC, Intel Xeon)."]}